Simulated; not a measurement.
{"formula": "Sr19In8N7", "space_group": "Fm-3m", "property": "Bader charges", "method": {"name": "r²SCAN+rVV10, with Bader's analysis of the density", "program": "our DFT code", "known_error": "In our tests on over 100 crystals, our DFT code's and VASP's mean charges of an element differed by 0.01 e in the median, and by about 0.3 e at most, in perchlorates, where our DFT code's match a calculation with all the electrons."}, "notes": ["Sites are numbered by element in the order of the structure's list, and are given only where an element's atoms differ by 0.05 e or more.", "A Bader charge is not an oxidation state: in a salt it's usually smaller, and in an alloy it also counts how the atoms share the space.", "Our own script averages the atoms' charges, and gives any maximum of the density on a bond between two like atoms of a non-metal or metalloid to those atoms.", "Electrons between the atoms, as in an electride, count as an atom's unless the density has a maximum there."], "structure": {"cell": {"a": 15.56}, "sites": [["Sr", "4a", 0, 0, 0], ["Sr", "24e", 0.3335, 0, 0], ["Sr", "48h", 0, 0.165, 0.165], ["In", "32f", 0.3213, 0.3213, 0.3213], ["N", "4b", 0.5, 0.5, 0.5], ["N", "24e", 0.174, 0, 0]], "relaxed_in": "r²SCAN+rVV10", "starting_structure": "a calculated one from the Materials Project"}, "values": {"mean_charges_e": {"Sr": 1.3, "In": -1.34, "N": -2.01}, "charges_of_unlike_sites_e": {"Sr1": 1.42, "Sr2": 1.31, "Sr3": 1.29, "N1": -2.06, "N2": -2.0}, "mean_basin_volumes_Å3": {"Sr": 21.6, "In": 48.1, "N": 20.9}}, "ground_state": {"method": "r²SCAN+rVV10", "program": "our DFT code", "energy_above_hull_meV_per_atom": 0, "magnetic_order": "none"}, "run_times": {"this_property": ["Our DFT code, r²SCAN+rVV10 single point with Bader charges (34 atoms, 5×5×5 k-mesh): 48 s on 16 vCPUs (AMD EPYC)."]}}